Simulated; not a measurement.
{"formula": "MgPd6Pt2", "space_group": "P4_2/mnm", "property": "orbital make-up of the electronic states", "method": {"name": "r²SCAN, with Löwdin's projections of the states", "program": "our DFT code", "known_error": "In our tests on 61 crystals, our DFT code and VASP agreed within 0.05 eV on a centre and 1 point on a share nine times in ten, but another choice of orbitals often changes a share by 10 to 60% of itself, and typically moves a centre by 0.1 eV, or by 0.3 for an early metal's d and 0.7 for a metal's p."}, "notes": ["Our DFT code projects the states on free atoms' orbitals, made orthogonal by Löwdin's method, and our own script averages over energy, so counts and shares are approximate.", "A shell's centre is the mean energy of the middle 80% of its filled states, over all its element's atoms, and its marks are the means around their 10% and 90% points. Its count includes its share of the bonds, so a formally empty shell has one too.", "Energies are from the Fermi level, and states are counted down to −12 eV. A shell may have gaps between its marks, so its centre is a mean and needn't be a level. Weight in a distant band can pull a mark far out, and the centre too.", "Densities of states are of both spins, and are converged to about 5%, except beside narrow peaks and in dips. Those at the Fermi level are averaged over about 0.1 eV, so beside a steep edge they take in its tail.", "The rest of the states lies in shells that aren't named, such as most elements' outer s, or in no orbital, as between the atoms. Most metals' empty p shells aren't projected on, so their neighbours' counts and shares take in part of that weight.", "These states are calculated without spin–orbit coupling, which would split Pt 5d."], "structure": {"cell": {"a": 8.299, "c": 3.929}, "sites": [["Mg", "2a", 0, 0, 0], ["Pd", "4f", 0.3376, 0.3376, 0], ["Pd", "8i", 0.0039, 0.3315, 0], ["Pt", "4g", 0.3315, 0.6685, 0]], "relaxed_in": "r²SCAN", "starting_structure": "a calculated one from the Alexandria database"}, "values": {"filled_shells": {"Pd 4d": {"electrons_per_atom": 9.3, "centre_eV": -2.66, "lower_mark_eV": -4.8, "upper_mark_eV": -0.6}, "Pt 5d": {"electrons_per_atom": 9.1, "centre_eV": -2.89, "lower_mark_eV": -4.9, "upper_mark_eV": -0.6}}, "states_at_the_fermi_level_per_eV_per_atom": 1.1, "mean_states_per_eV_per_atom_in_ranges_from_the_fermi_level": {"−1.5 to 0 eV": 1.52, "−0.3 to 0 eV": 1.09, "0 to 0.3 eV": 0.97, "0 to 1.5 eV": 0.42}, "shares_at_the_fermi_level_percent": {"Pd 4d": 64, "Pt 5d": 27, "the rest": 8}, "states_at_the_fermi_level_per_eV_per_atom_of_its_element": {"Pd 4d": 1.06, "Pt 5d": 1.34}}, "ground_state": {"method": "r²SCAN", "program": "our DFT code", "energy_above_hull_meV_per_atom": 16, "magnetic_order": "none"}, "notes_on_the_results": {"notes": ["Within 1.5 eV of the Fermi level the density of states, per eV and atom and averaged over about 0.1 eV, is highest (1.82) at −0.60 eV. Within 1.5 eV of the Fermi level it is lowest (0.26) at the upper end of that range."]}, "run_times": {"this_property": ["Our DFT code, r²SCAN single point with density of states (18 atoms, 225 k-points, 1,088-point k-mesh for the density of states): 39 s on 16 vCPUs (AMD EPYC)."]}}